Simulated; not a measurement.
{"formula": "Pd2ZnSi2", "space_group": "C2/m", "property": "orbital make-up of the electronic states", "method": {"name": "r²SCAN, with Löwdin's projections of the states", "program": "our DFT code", "known_error": "In our tests on 61 crystals, our DFT code and VASP agreed within 0.05 eV on a centre and 1 point on a share nine times in ten, but another choice of orbitals often changes a share by 10 to 60% of itself, and typically moves a centre by 0.1 eV, or by 0.3 for an early metal's d and 0.7 for a metal's p."}, "notes": ["Our DFT code projects the states on free atoms' orbitals, made orthogonal by Löwdin's method, and our own script averages over energy, so counts and shares are approximate.", "A shell's centre is the mean energy of the middle 80% of its filled states, over all its element's atoms, and its marks are the means around their 10% and 90% points. Its count includes its share of the bonds, so a formally empty shell has one too.", "In our tests against measurement (in arXiv:1505.05245 and arXiv:2007.11150), r²SCAN put the d states of Zn and Cd 1.6 to 3.2 eV too high.", "Energies are from the Fermi level, and states are counted down to −12 eV, or −17 for Zn 3d and Si 3p. A shell may have gaps between its marks, so its centre is a mean and needn't be a level. Weight in a distant band can pull a mark far out, and the centre too.", "Densities of states are of both spins, and are converged to about 5%, except beside narrow peaks and in dips. Those at the Fermi level are averaged over about 0.1 eV, so beside a steep edge they take in its tail.", "The rest of the states lies in shells that aren't named, such as most elements' outer s, or in no orbital, as between the atoms. Most metals' empty p shells aren't projected on, so their neighbours' counts and shares take in part of that weight."], "values": {"filled_shells": {"Pd 4d": {"electrons_per_atom": 9.3, "centre_eV": -4.06, "lower_mark_eV": -6.2, "upper_mark_eV": -2.4}, "Zn 3d": {"electrons_per_atom": 10.0, "centre_eV": -7.5, "lower_mark_eV": -7.8, "upper_mark_eV": -6.9}, "Si 3p": {"electrons_per_atom": 2.9, "centre_eV": -4.04, "lower_mark_eV": -7.9, "upper_mark_eV": -0.9}}, "states_at_the_fermi_level_per_eV_per_atom": 0.29, "mean_states_per_eV_per_atom_in_ranges_from_the_fermi_level": {"−1.5 to 0 eV": 0.34, "−0.3 to 0 eV": 0.3, "0 to 0.3 eV": 0.29, "0 to 1.5 eV": 0.27}, "shares_at_the_fermi_level_percent": {"Si 3p": 39, "Pd 4d": 25, "the rest": 36}, "states_at_the_fermi_level_per_eV_per_atom_of_its_element": {"Pd 4d": 0.18, "Zn 3d": 0.005, "Si 3p": 0.28}}, "structure": {"cell": {"a": 5.504, "b": 6.927, "c": 4.39, "beta": 107.18}, "sites": [["Pd", "4g", 0, 0.201, 0], ["Zn", "2c", 0, 0, 0.5], ["Si", "4i", 0.3809, 0, 0.2192]], "relaxed_in": "r²SCAN", "starting_structure": "a calculated one from the Alexandria database"}, "ground_state": {"method": "r²SCAN", "program": "our DFT code", "energy_above_hull_meV_per_atom": 87, "magnetic_order": "none"}, "notes_on_the_results": {"notes": ["Within 1.5 eV of the Fermi level the density of states, per eV and atom and averaged over about 0.1 eV, is highest (0.40) at the lower end of that range. Within 1.5 eV of the Fermi level it is lowest (0.21) at +0.75 eV."]}, "run_times": {"this_property": ["Our DFT code, r²SCAN single point with density of states (5 atoms, 9×9×9 k-mesh, 16×16×16 k-mesh for the density of states): 12 s on 16 vCPUs (AMD EPYC)."]}}